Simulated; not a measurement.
{"formula": "UTiBr6", "space_group": "C2/m", "property": "effective masses", "method": {"name": "r²SCAN+U+rVV10 without spin–orbit coupling or phonons, as the bare bands' conductivity masses, averaged over each edge's carriers at 300 K", "program": "The DFT code and BoltzTraP2 26.3.1", "known_error": "We have no test on magnets or on f bands, whose masses depend strongly on the functional and the U."}, "notes": ["A carrier's mass is the harmonic mean over directions.", "The distance to the next band is the least at one k-point, among the states within 0.1 eV of the edge.", "The masses are averaged over magnetic domains.", "The moments are held in their order, which a real crystal may have lost at 300 K. Another order, even of nearly the same energy, can halve or double a heavy mass.", "Values are capped at 50 mₑ. A heavier mass is only rough, and the interpolation's noise can make it far too light.", "These masses can depend strongly on the U, and with the same U two codes differed by a quarter in one of our tests. Real carriers in such a crystal may hop as small polarons, which are left out.", "In reality an actinide's 5f bands are much changed by spin–orbit coupling and by correlation, which are left out, so the figures for any edge that is made of them are only a rough guide.", "The remaining notes are on the crystal's structure and ground state.", "A partly filled 5f shell has several states in r²SCAN, and a calculation can end in one that is up to 0.1 eV per atom above the lowest, with another gap and another ranking of the magnetic orders.", "The ground state's moments on uranium are the spins alone, without the orbital moments that spin–orbit coupling brings. The real moments on uranium, and their order, may be quite different, or they may vanish.", "r²SCAN puts the filled 5f levels of uranium too high and the empty ones too low, so the real gap may be much wider than r²SCAN's, as it was by 1.5 to 2 eV in our tests of three dioxides.", "r²SCAN+U+rVV10 can choose the wrong magnetic order, or give one to a crystal that really has none."], "caution": "Some of these results are doubtful; see the notes after them.", "values": {"electron_mass_mₑ": 2.3, "electron_masses_by_direction_mₑ": {"along [101]": 0.79, "along b": 46, "along [10−1]": "over 50"}, "electron_mass_within_layers_mₑ": 1.6, "electron_density_of_states_mass_mₑ": 5.5, "effective_density_of_conduction_states_at_300_K_per_cm3": 3.2e+20, "distance_to_the_next_conduction_band_of_its_spin_eV": 0.4, "hole_mass_mₑ": 2.7, "hole_masses_by_direction_mₑ": {"along [101]": 0.99, "along b": 20, "along [10−1]": 22}, "hole_mass_within_layers_mₑ": 1.9, "hole_density_of_states_mass_mₑ": 4.0, "effective_density_of_valence_states_at_300_K_per_cm3": 2e+20, "distance_to_the_next_valence_band_of_its_spin_eV": 0.16}, "structure": {"cell": {"a": 6.732, "b": 11.715, "c": 6.725, "beta": 109.16}, "sites": [["U", "2a", 0, 0, 0], ["Ti", "2d", 0, 0.5, 0.5], ["Br", "4i", 0.2547, 0, 0.7426], ["Br", "8j", 0.2363, 0.3366, 0.7388]], "relaxed_in": "r²SCAN+U+rVV10 (U = 1.4 eV on Ti)", "starting_structure": "a calculated one from the Alexandria database"}, "ground_state": {"method": "r²SCAN+U+rVV10", "program": "dft", "energy_above_hull_meV_per_atom": 72, "magnetic_order": "antiferromagnetic"}, "notes_on_the_results": {"notes": ["Electrons: 0.79 mₑ along [101], 46.5 along b and 150 along [10−1], with a harmonic mean of 2.33. Within the layers the mass runs from 0.79 mₑ along [101] to 150 along [10−1], with a harmonic mean of 1.58, or 1.56 with the heavier counted as 50. Their density-of-states mass, with all bands and valleys, is 5.49 mₑ. At the edge's own wavevector, the next band of its spin lies 0.50 eV higher. Among the states within 0.1 eV of the edge, that vertical distance falls to about 0.40 eV.", "The gap of these bands, 0.48 eV, is well under HSE06's, 1.22, so their edges may be other states than the real ones, or have other shapes.", "The real crystal may be a metal, without these band edges.", "The magnetic cell is twice as large as the crystal's primitive cell. That folds the bands, so the next band can be the same one, brought from another wavevector."]}, "run_times": {"this_property": ["r²SCAN+U+rVV10 single point with band energies, 5 runs (16 atoms, 90 k-points, spin-polarised): from 8.4 min to 12 min (both of those: bands at 320 k-points) on 16 vCPUs, summing to 50 min.", "BoltzTraP2, band interpolation and Boltzmann transport (16 atoms, 12 bands, 421 irreducible k-points): 6 s on 4 vCPUs (Intel Xeon).", "Together these used 13 vCPU-hours."]}}